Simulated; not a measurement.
{"material": "amorphous Al₅₆B₄₄ oxynitride with 31% N", "family": "silicate glasses and oxynitrides", "design": {"base": "Al", "second": "B", "second_percent": 44, "third": null, "third_percent": 0, "fourth": null, "fourth_percent": 0, "nitrogen": 31}, "nominal_atomic_percent": {"Al": 24.36, "B": 19.14, "N": 17.51, "O": 38.98}, "method": "The learned potential PET-MAD-S 1.6 cooled 6 melts of about 100 atoms (starting temperature 3200 to 3800 K) at 87 to 110 K/ps, with its pressure corrected to DFT's, to 45% of their starting temperature, and then to 300 K in a few ps. r²SCAN+rVV10 then relaxed each glass's atoms and volume at 0 K. Springs kept the hot anions from pairing. So fast a quench leaves more disorder than a real glass has, and the composition may really crystallise or unmix. VASP then calculated the cells in r²SCAN+rVV10 at one k-point, without spin. A cell counts as relaxed if no force is over 0.15 eV/Å. A learned potential proposes how the ions follow a strain or a field, and directions in which it slides are pinned. That can leave one cell's modulus a fifth too high. The moduli are Voigt's averages, an upper bound. Neighbours are counted within 1.32 times the cation's usual distance to its three nearest anions, and their means are over the cations. The mean bond length averages each kind of bond's median. The formation energy is from the elements' crystals and molecules, whose runs had their own cutoff and k-meshes, with no correction. The electrons' responses are plain r²SCAN's. The spectrum is of independent electrons on a finer mesh, with the empty bands raised by HSE06's shift. Tauc's line is fitted where α is 30,000 to 200,000 per cm, and no gap is given where it ends well below the cells' lowest transitions. The index is at 633 nm, from ε∞ in a finite field, with that spectrum's dispersion.", "check_against_measurements": {"summary": "Against measurements on dense films and bulk glasses of oxides and oxynitrides, this method's mean error, and its root-mean-square error in a change, were: density 1% low and 5% (45 cases); Young's modulus 18% low and 21% (29 cases); index 1% high and 3% (34 cases); dielectric constant κ 3% low and 37% (76 cases); Tauc gap 13% low and 23% (31 cases, and 1 with no value). Over amorphous materials of all sorts, they were 1% high and 2% for 50 bond lengths, and 1% high and 13% for 53 coordination numbers. No formation energy or thermal conductivity was compared.", "properties": {"density": {"bar": "met", "least_change_taken_as_resolved": "12%"}, "Young's modulus": {"bar": "missed, with an error in a change of 21% (23% among films), against a bar of 11% and 64% for predicting no change", "least_change_taken_as_resolved": "26%"}, "refractive index": {"bar": "missed, with an error in a change of 4.1% among films, against a bar of 3.5% and 19% for predicting no change", "least_change_taken_as_resolved": "7%"}, "dielectric constant κ": {"bar": "missed, with an error in a change of 37% (45% among films), against a bar of 15% and 90% for predicting no change", "least_change_taken_as_resolved": "57%"}, "Tauc gap": {"bar": "missed, with an error in a change of 23%, against a bar of 9% and 39% for predicting no change", "least_change_taken_as_resolved": "26%"}, "mean bond length": {"bar": "missed, with an error in a change of 2.7% among films, against a bar of 2% and 22% for predicting no change", "least_change_taken_as_resolved": "4%"}, "mean coordination number": {"bar": "missed, with an error in a change of 13% (15% among films), against a bar of 10% and 69% for predicting no change", "least_change_taken_as_resolved": "17%"}}}, "caution": "Some of these results are doubtful; see the notes after them.", "density_g_per_cm3": {"mean": 2.723, "standard_error": 0.02, "cells": 6}, "youngs_modulus_gpa": {"mean": 142.933, "standard_error": 5.89, "cells": 5}, "refractive_index": {"mean": 1.744, "standard_error": 0.008, "cells": 4}, "static_dielectric_constant": {"mean": 7.313, "standard_error": 0.335, "cells": 4}, "tauc_gap_ev": {"mean": 5.195, "standard_error": 0.119, "cells": 4}, "mean_coordination": {"mean": 3.812, "standard_error": 0.037, "cells": 6}, "mean_bond_length_angstrom": {"mean": 1.688, "standard_error": 0.003, "cells": 6}, "formation_energy_ev_per_atom": {"mean": -2.312, "standard_error": 0.01, "cells": 6}, "reuss_lower_bound_on_youngs_modulus_gpa": 134.784, "neighbours": {"Al": {"N": {"number": 1.301, "median_distance_angstrom": 1.888}, "O": {"number": 3.11, "median_distance_angstrom": 1.807}}, "B": {"N": {"number": 1.47, "median_distance_angstrom": 1.455}, "O": {"number": 1.583, "median_distance_angstrom": 1.398}}, "N": {"Al": {"number": 1.81, "median_distance_angstrom": 1.888}, "B": {"number": 1.61, "median_distance_angstrom": 1.455}}, "O": {"Al": {"number": 1.94, "median_distance_angstrom": 1.807}, "B": {"number": 0.778, "median_distance_angstrom": 1.398}}}, "spectrum": {"note": "Near and below the gap it includes the defect states that so fast a quench leaves.", "photon_energy_ev": [4.2, 4.7, 5.2, 5.7, 6.2, 6.7, 7.2, 7.7, 8.2], "epsilon_2": [0.0, 0.006, 0.029, 0.134, 0.378, 0.822, 1.071, 1.584, 1.835]}, "notes_on_the_results": {"known_limit": "Over the 6 cells of amorphous Al₅₆B₄₄ oxynitride with 31% N, 6 of the 115 B atoms have only two neighbours. The learned potential's fast quench often leaves such atoms, so boron's coordination here, and the properties that depend on it, needn't be a real glass's.", "remarks": ["Cell 4 gave no elastic constants. They came out unstable, which this method's noise can cause.", "HSE06's highest filled and lowest empty levels at Γ, which may be a defect's, lie 4.82, 4.38, 4.43, 4.76 eV apart in the cells. It puts the six levels on each side of the gap 0.95 eV further apart, on average, than r²SCAN does.", "Tauc's line is fitted to the cells' mean r²SCAN spectrum of independent electrons, raised by that much, where α is 30,000 to 200,000 cm⁻¹. α first reaches 10,000 cm⁻¹ at 5.50 eV and 100,000 cm⁻¹ at 6.55 eV.", "The cells' own indices are 1.740, 1.728, 1.741, 1.765, and those cells' mean density is 2.737 g/cm³."]}, "run_times": ["melt and quench on the learned potential PET-MAD-S 1.6 (with VASP's single points, to correct its pressure), 6 runs (99 to 101 atoms): 5,731 to 6,904 s each on 4 vCPUs (AMD EPYC).", "r²SCAN+rVV10 relaxation in VASP, 6 runs (99 to 101 atoms): 229 to 369 s each on 16 vCPUs (AMD EPYC, Intel Xeon).", "r²SCAN response to a field in VASP, 4 runs (99 to 101 atoms): 457 to 1,002 s each on 16 vCPUs (AMD EPYC, Intel Xeon).", "r²SCAN+rVV10 force constants in VASP, 4 runs (99 to 101 atoms): 305 to 664 s each on 16 vCPUs (AMD EPYC).", "r²SCAN+rVV10 elastic constants in VASP, 5 runs (99 to 101 atoms): 532 to 1,646 s each on 16 vCPUs (AMD EPYC, Intel Xeon).", "HSE06 levels in VASP, 4 runs (99 to 101 atoms): 81 to 107 s each on 16 vCPUs (AMD EPYC, Intel Xeon).", "r²SCAN optical spectrum in VASP, 4 runs (99 to 101 atoms): 348 to 437 s each on 16 vCPUs (AMD EPYC, Intel Xeon).", "r²SCAN+rVV10 elastic constants in VASP, with no result: 955 s on 16 vCPUs (AMD EPYC)."]}